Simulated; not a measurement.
{"formula": "Ca2MgWO6", "space_group": "P2_1/c", "property": "point defect", "of": {"defect": "La on Ca's site"}, "method": {"name": "HSE06 supercell at one k-point, with the atoms held where r²SCAN left them after a search in PBEsol, and corrected for its size", "program": "VASP 6.6.1, with our DFT code for the band gap and the permittivities, and pydefect 0.10.1 for the correction", "known_error": "Twenty donors' levels were 0.13 eV from measured ones on average, but the eight deeper than 0.1 eV were 0.3 off and the worst 1.2."}, "notes": ["Charges from +1 to −1 were calculated, in a supercell of 80 atoms whose images lie 10.8 Å apart. There, at one mean-value k-point, away from Γ, VASP relaxed ten defect structures with PBEsol, and then, with r²SCAN, the best at each charge that the defect held. A relaxation stops, often at its first step in the second functional, once it is predicted to gain under 4 meV more in the first or 8 meV in the second, and that gain is counted. One that runs out of steps may have up to 50 meV left. The size correction (after Kumagai and Oba) uses a static permittivity of 18 to 21 by axis.", "Only the nearest neighbours are listed, so longer bonds may be left out.", "In such a compound of W, HSE06's gap may be too wide as well as too narrow, and the levels' depths err with it.", "The remaining notes are on the crystal's structure and ground state.", "In a wide-gap oxide of Ti, V, Nb, Ta, Mo or W, the gap in r²SCAN is typically 0 to 15% below the measured edge of absorption, by our tests."], "caution": "Some of these results are doubtful; see the notes after them.", "structure": {"cell": {"a": 5.402, "b": 5.556, "c": 9.396, "beta": 124.95}, "sites": [["Ca", "4e", 0.2362, 0.0509, 0.7478], ["Mg", "2a", 0, 0, 0], ["W", "2d", 0.5, 0, 0.5], ["O", "4e", 0.17, 0.1953, 0.4563], ["O", "4e", 0.2589, 0.7162, 0.4509], ["O", "4e", 0.3483, 0.0276, 0.2595]], "relaxed_in": "r²SCAN", "starting_structure": "a measured one from the Crystallography Open Database"}, "values": {"host_band_gap_eV": 4.85, "stable_charges": [1, 0], "further_charges_may_be_stable": true, "transition_levels": [{"charges": "+1/0", "above_valence_band_eV": null, "below_conduction_band_eV": null}]}, "ground_state": {"method": "r²SCAN", "program": "our DFT code", "energy_above_hull_meV_per_atom": 0, "magnetic_order": "none"}, "notes_on_the_results": {"notes": ["VASP then ran HSE06 on two of the defect's structures and on the perfect cell, with the atoms held. Those are the states that were stable in r²SCAN or might become so, with any other spin that lay lowest in PBEsol but that neither of the two could hold, and the hybrid hasn't tested any other charge. The valence-band top is the perfect cell's highest level, moved by r²SCAN's step from its k-point to the true top, and the gap of 4.8 eV is HSE06's by our DFT code. These values leave out spin–orbit coupling, which narrows the ground state's gap by 0.08 eV.", "As the Fermi level rises through the gap, the defect's charge goes from +1 to 0. (+1/0) isn't settled: at a charge of 0, the study in r²SCAN, with self-interaction taken out, traps its electron, and the hybrid binds it less than that study does, and by under 0.6 eV if at all, on a structure from that study. It isn't known whether the defect can turn negative.", "Counting from the valence-band top, the study from r²SCAN's energies, in the same gap, has (+1/0) at 3.95 eV. That study's energy at a charge of 0 isn't plain r²SCAN's, whose self-interaction tends to spread a carrier. The trapped electron's energy is taken from its orbital, as calculated in the same structure without that carrier.", "At a charge of +1, it has 8 O at 2.37 to 2.70 Å, where Ca had 8 O at 2.33 to 2.73 Å.", "With self-interaction taken out, the study in r²SCAN traps an electron 0.89 eV from the conduction-band bottom, at a charge of 0. Methods can differ by half an eV or more on such a carrier, even on one structure.", "Where La has a partly filled d or f shell, its levels are less sure, since its structures and spins come from semilocal functionals, and a hybrid too can misplace such a shell. At a charge of −1 the extra electrons spread widely from each of the search's usual starting structures that settled in PBEsol, whose conduction band lies too low. So four distorted starting structures were relaxed again at a k-point where that band lies 0.06 eV higher. None gave a settled structure with those electrons localised in the gap. A DX centre isn't ruled out.", "These further numbers aren't settled. A state at a charge of 0 isn't counted, since a carrier is bound less than in r²SCAN with its self-interaction taken out. If it is counted, then by HSE06's own states, at +1 and 0, (+1/0) lies 0.56 eV below the conduction-band bottom.", "No starting structure put a second electron into the first one's distortion, so a state with two may lie lower than any here, which would deepen its level or add one."]}, "run_times": {"this_property": ["Our DFT code, r²SCAN single point (20 atoms, 36 k-points): 10 s on 4 vCPUs (AMD EPYC).", "Our DFT code, HSE06 single point with band energies (20 atoms, 24 k-points, bands at 4 k-points): 66 s on 16 vCPUs (AMD EPYC).", "Our DFT code, r²SCAN single point with band energies (20 atoms, 90 k-points, bands at 4 k-points): 12 s on 4 vCPUs (AMD EPYC).", "Our DFT code, r²SCAN DFPT Γ-point phonons, permittivity and Born charges with their ground state (20 atoms, 36 k-points, further k-points of its own for the field's response): 56 s on 16 vCPUs (AMD EPYC).", "pydefect, finite-size charge corrections, 18 runs: 2 to 5 s each on 4 vCPUs, summing to 45 s.", "Its runs, timed or not, include those on the perfect crystal, and the semilocal search for the defect's structures."]}}